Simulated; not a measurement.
{"formula": "MnPt2Te6", "space_group": "C2/m", "property": "band gap", "method": {"name": "HSE06, without phonons or spin–orbit coupling", "program": "dft", "known_error": "In our tests HSE06 left no gap in two magnets that are measured to have one of about 1 eV or more."}, "notes": ["The calculation keeps the crystal's symmetry, so it could miss a gap that needs orbitals or charges to order, or atoms to pair.", "The remaining notes are on the crystal's structure and ground state.", "r²SCAN+rVV10 can give a metal moments that are too large, or that the real one lacks, and can choose the wrong order."], "structure": {"cell": {"a": 12.263, "b": 3.958, "c": 10.942, "beta": 113.1}, "sites": [["Mn", "2a", 0, 0, 0], ["Pt", "4i", 0.3343, 0, 0.6663], ["Te", "4i", 0.0044, 0, 0.252], ["Te", "4i", 0.3253, 0, 0.4181], ["Te", "4i", 0.3353, 0, 0.9133]], "relaxed_in": "r²SCAN+rVV10", "starting_structure": "a calculated one from the Alexandria database"}, "values": {"band_gap_eV": 0.0}, "ground_state": {"method": "r²SCAN+rVV10", "program": "dft", "energy_above_hull_meV_per_atom": 35, "band_gap_eV": 0.0, "band_gap_with_spin_orbit_eV": 0.0, "magnetic_order": "ferromagnetic"}, "notes_on_the_results": {"notes": ["Neither spin has a gap at the Fermi level in HSE06.", "The remaining notes are on the crystal's structure and ground state.", "Spin–orbit coupling takes the ground state's density of states at the Fermi level from 0.28 to 0.34 per eV per atom."]}, "run_times": {"this_property": ["HSE06 single point with band energies (9 atoms, 100 k-points, bands at 6 k-points, spin-polarised): 90 s on 16 vCPUs (AMD EPYC).", "HSE06 single point with band energies (9 atoms, 100 k-points, bands at 6 k-points, spin-polarised): 63 s on 32 vCPUs (AMD EPYC).", "PBEsol+U single point, 2 runs (9 atoms, 15 k-points, spin-polarised): 7 to 8 s each on 4 vCPUs (AMD EPYC).", "PBEsol+U search for the lowest filling of the orbitals (9 atoms, 15 k-points, spin-polarised, light settings): 7 s on 4 vCPUs (AMD EPYC).", "Together these used 59 vCPU-minutes."]}}